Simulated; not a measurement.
{"formula": "ScRh6P4", "space_group": "P-6", "property": "optical response and colour of a metal", "method": {"name": "r²SCAN", "program": "dft", "known_error": "In our tests on 21 metals, its reflectance near 633 nm missed the measured one by 4 percentage points in the median, but by 19 to 28 in copper, TiN and AuAl₂, and in an earlier test by 38 in VN."}, "notes": ["The spectrum is that of independent particles, without local fields or spin–orbit coupling. The free electrons' damping isn't calculated, but taken as 0.1 eV. The transitions between bands are smeared by 0.1 eV, and their lifetimes, which would smooth peaks and dips, are left out.", "A reflectance is a flat surface's at normal incidence, and the colour is that of its mirror reflection in daylight. They and ε are means over polarisations. The film is free-standing and has that mean ε, and the sunlight is AM1.5G. The sphere is far smaller than the wavelength, and a value for a range is a mean over photon energy. The dip is the lowest clear local minimum from 390 to 750 nm, and its place is only rough.", "The lowest plasmon is taken as the first energy at which ε₁ rises through zero with an ε₂ under 2, or under 5 if that zero is sharp. The strongest peak of energy loss can lie far higher. Over 8 eV ε₁ often grazes zero, so the plasmon can be many eV wide, and another zero could have counted. Its energy hasn't been tested against measurement."], "caution": "The crystal's structure or ground state is in some doubt; see the notes after the results.", "structure": {"cell": {"a": 6.949, "c": 3.682}, "sites": [["Sc", "1a", 0, 0, 0], ["Rh", "3j", 0.4947, 0.0661, 0], ["Rh", "3k", 0.1737, 0.7842, 0.5], ["P", "1c", "1/3", "2/3", 0], ["P", "3k", 0.3649, 0.1703, 0.5]], "relaxed_in": "r²SCAN", "starting_structure": "a calculated one from the Materials Project"}, "values": {"unscreened_plasma_energy_of_free_electrons_eV": 2.05, "least_unscreened_plasma_energy_over_polarisations_eV": 1.46, "polarisation_of_plasmon_and_onset": "along c", "lowest_plasmon_eV": 22.67, "interband_onset_eV": null, "reflectance_percent": {"450 nm": 48, "550 nm": 50, "633 nm": 48, "650 nm": 49}, "permittivity_at_633_nm": {"ε1": 9.6, "ε2": 20}, "dip_in_reflectance": {"wavelength_nm": 610, "reflectance_percent": 48}, "interband_ε2": {"0.5 eV": 43, "0.75 eV": 29, "1 eV": 26, "1.25 eV": 23, "1.5 eV": 21, "2 eV": 19, "3 eV": 16, "5 eV": 10}, "colour_CIELAB": {"L*": 76, "a*": -3, "b*": 1, "C*": 4}, "sunlight_absorbed_by_an_opaque_piece_percent": 49, "daylight_through_a_10_nm_film_percent": 21, "width_of_hyperbolic_range_eV": 0.0, "absorption_of_a_small_sphere_in_water_um2_per_um3": {"400 to 700 nm": 11, "700 to 1350 nm": 4.3}, "mean_interband_ε2_from_800_to_2500_nm": 27}, "ground_state": {"method": "r²SCAN", "program": "dft", "energy_above_hull_meV_per_atom": 46, "magnetic_order": "none"}, "notes_on_the_results": {"notes": ["The free electrons' plasma energy is 2.05 eV (1.5 across c and 2.9 along c). The plasmon is given for light polarised along c, where the crystal conducts best. That polarisation's ε₁ first rises through zero at 0.91 eV, but with an ε₂ of 24 that is too damped to count as a plasmon. The lowest zero that is sharp, or has little loss, is the plasmon at 22.67 eV.", "For light polarised along c, the ε₂ of the transitions between bands is already over 1 at 0.3 eV, the lowest energy that is looked at, so no onset is given. A clear window, in which it stays under 1 just above the plasmon, is looked for only where the plasmon lies under 5 eV.", "At 633 nm, depending on the polarisation, it reflects 50% across c and 45% along c, a contrast of 4 points by the unrounded values.", "The absorption of a small sphere of it in water has no strong, clear peak between 0.5 and 5 eV, but rises to 48 μm² per μm³ by 5 eV. The sphere's plasmon needs ε₁ near −3.5 and a small ε₂.", "From 5.66 eV to 6.49 eV, ε₁ is negative for one polarisation and positive for another, and that is the widest of several such stretches. But to count as hyperbolic it has to be larger in size than ε₂ in both, and no such range is 0.05 eV wide. Within that stretch it comes nearest at 6.07 eV, where ε is −0.69 + 6.4i across c and 0.70 + 7.1i along c.", "The remaining notes are on the crystal's structure and ground state.", "Learned potentials relaxed some other structures of this formula and put them higher, and DFT didn't calculate them, so one may still be lower."]}, "run_times": {"this_property": ["r²SCAN single point with independent-particle optics (11 atoms, 588 k-points, 83 empty bands): 6.3 min on 16 vCPUs (AMD EPYC)."]}}